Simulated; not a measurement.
{"formula": "Ba7Sc(BO3)6", "space_group": "R-3", "property": "electric field gradients and quadrupole couplings", "method": {"name": "r²SCAN", "program": "dft", "known_error": "In our tests on 74 crystals, none a known magnet or with a U, 83 quadrupole couplings lay typically 10% from the measured ones, but small ones can be far off, and in four salts with nearly degenerate d orbitals Fe's Mössbauer splittings were mostly 1.6 to 3 times too large."}, "notes": ["The gradients are for atoms at rest. Vzz is the tensor's principal value of largest size. A coupling is the size of eQVzz/h, for the isotope's tabulated quadrupole moment Q (Stone, IAEA, INDC(NDS)-0833, 2021). A site's number counts its element's sites in the structure's order.", "The gradients are those of the magnetic state, whose order, uneven filling of the orbitals or slight distortion can give a site a gradient or an asymmetry that the structure's symmetry forbids. Where it makes a site's atoms differ, the largest is given. An NQR line leaves out the hyperfine field of that order, which would split it.", "The remaining notes are on the crystal's structure and ground state.", "Without a U, r²SCAN can turn an insulating oxide or halide with moments into a metal.", "r²SCAN can give a metal moments that are too large, or that the real one lacks, and can choose the wrong order."], "caution": "Some of these results are doubtful; see the notes after them.", "structure": {"cell": {"a": 13.128, "c": 9.672}, "sites": [["Ba", "3a", 0, 0, 0], ["Ba", "18f", 0.0434, 0.4691, 0.3052], ["Sc", "3b", 0, 0, 0.5], ["B", "18f", 0.058, 0.1952, 0.2504], ["O", "18f", 0.0026, 0.2532, 0.2019], ["O", "18f", 0.0397, 0.153, 0.3857], ["O", "18f", 0.0452, 0.8661, 0.168]], "relaxed_in": "r²SCAN", "starting_structure": "a guess, made by putting other elements into another crystal's structure, and relaxing or resizing it with learned potentials"}, "values": {"sites": {"Ba1": {"Vzz_1e21_V_per_m2": -5.56, "asymmetry": 0.0, "isotope": "137Ba", "quadrupole_coupling_size_MHz": 31.7, "highest_NQR_line_MHz": 15.9}, "Ba2": {"Vzz_1e21_V_per_m2": -12.6, "asymmetry": 0.58, "isotope": "137Ba", "quadrupole_coupling_size_MHz": 72.1, "highest_NQR_line_MHz": 38.0}, "Sc": {"Vzz_1e21_V_per_m2": 1.37, "asymmetry": 0.0, "isotope": "45Sc", "quadrupole_coupling_size_MHz": 7.28, "highest_NQR_line_MHz": 1.56}, "B": {"Vzz_1e21_V_per_m2": 2.62, "asymmetry": 0.17, "Vzz_axis": "at 90° to its shortest bond (to O)", "isotope": "11B", "quadrupole_coupling_size_MHz": 2.57, "highest_NQR_line_MHz": 1.29}, "O1": {"Vzz_1e21_V_per_m2": -3.95, "asymmetry": 0.76, "isotope": "17O", "quadrupole_coupling_size_MHz": 2.44, "highest_NQR_line_MHz": 0.673}, "O2": {"Vzz_1e21_V_per_m2": 4.65, "asymmetry": 0.95, "isotope": "17O", "quadrupole_coupling_size_MHz": 2.88, "highest_NQR_line_MHz": 0.767}, "O3": {"Vzz_1e21_V_per_m2": 4.11, "asymmetry": 0.99, "isotope": "17O", "quadrupole_coupling_size_MHz": 2.55, "highest_NQR_line_MHz": 0.675}}}, "ground_state": {"method": "r²SCAN", "program": "dft", "energy_above_hull_meV_per_atom": 9, "magnetic_order": "ferromagnetic", "kind_of_order_is_decided_in_this_method": false}, "notes_on_the_results": {"notes": ["By Löwdin's projections, B's p orbital along the axis of Vzz holds 0.56 electrons, and the two across it 0.65 each on average. These counts move charge from anions to cations, so they compare only between sites with like neighbours, and to about 0.03 electron. In our tests an imbalance of under 0.2 electron followed the gradient poorly.", "At Ba1, Ba2, Sc, O1, O2 and O3, a coarser mesh of k-points may change the gradient by up to a quarter, or by 0.04 × 10²¹ V/m² where it is small.", "Where the asymmetry is near 1, Vzz's sign and axis say little.", "The remaining notes are on the crystal's structure and ground state.", "The magnetic order is undecided, since no order with opposed spins was tried.", "The ground state's Fermi level lies less than 0.1 eV below a gap of about 4.8 eV, with 1 hole between them for every 32 atoms. A functional without exact exchange, or a high symmetry, can spread out a carrier that the real crystal traps."]}, "run_times": {"this_property": ["r²SCAN single point with electric field gradients, 2 runs (32 atoms, spin-polarised): 35 s (5×5×5 k-mesh) and 83 s (208 k-points) on 16 vCPUs (AMD EPYC).", "r²SCAN single point (32 atoms, 6×6×6 k-mesh, spin-polarised): 84 s on 16 vCPUs (AMD EPYC).", "Together these used 54 vCPU-minutes."]}}